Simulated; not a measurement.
{"formula": "Fe3Rh4In", "space_group": "P4/mmm", "property": "plasma frequency and Fermi velocity", "method": {"name": "r²SCAN", "program": "The DFT code and BoltzTraP2 26.3.1", "known_error": "In our tests on 28 metals, its plasma frequencies missed the measured ones by 13% in the median and were mostly too high, most of all in the magnets Fe and FeSn, at 1.7 and 2.6 times the measured."}, "notes": ["BoltzTraP2 interpolated the bands from 432 irreducible k-points. The sums over the Fermi surface are at 300 K, without spin–orbit coupling. The plasma frequency is Drude's, unscreened. All electrons are taken to have one mean free path λ, which isn't calculated. Correlations that make electrons heavier are left out.", "These are the figures of the magnetic order that is given, and can change much with that order.", "The remaining notes are on the crystal's structure and ground state.", "r²SCAN puts the magnetic metals Cr, Fe and Co too low in energy beside many of their compounds, so one that has been made can seem unstable, most of all where that element is among its competing phases.", "r²SCAN can give a metal moments that are too large, or that the real one lacks, and can choose the wrong order."], "caution": "The crystal's structure or ground state is in some doubt; see the notes after the results.", "structure": {"cell": {"a": 4.309, "c": 6.122}, "sites": [["Fe", "1a", 0, 0, 0], ["Fe", "1b", 0, 0, 0.5], ["Fe", "1c", 0.5, 0.5, 0], ["Rh", "4i", 0, 0.5, 0.2354], ["In", "1d", 0.5, 0.5, 0.5]], "relaxed_in": "r²SCAN", "starting_structure": "a calculated one from the Alexandria database"}, "values": {"plasma_frequency_eV": 4.37, "rms_fermi_velocity_1e5_m_per_s": 4.07, "resistivity_times_mean_free_path_1e-16_ohm_m2": 16.0, "lowest_plasma_frequency_eV": 4.34, "highest_plasma_frequency_eV": 4.45, "resistivity_times_mean_free_path_along_best_axis_1e-16_ohm_m2": 15.4, "resistivity_times_mean_free_path_along_worst_axis_1e-16_ohm_m2": 16.4, "spin_polarisation_of_current_percent": 73}, "ground_state": {"method": "r²SCAN", "program": "dft", "energy_above_hull_meV_per_atom": 18, "magnetic_order": "ferromagnetic"}, "notes_on_the_results": {"notes": ["The plasma frequency is 4.34 eV in the ab plane and 4.45 along c, with a root mean square of 4.37.", "The resistivity times λ is 16.4 × 10⁻¹⁶ Ω m² in the ab plane and 15.4 along c, with a harmonic mean of 16.0.", "The mean plasma frequency is 4.07 eV for the majority spin and 1.60 eV for the minority spin, which add in squares. In these sums the two spins have 0.12 and 0.51 states per eV and atom, with root-mean-square velocities of 8.62 and 1.66 × 10⁵ m/s. With one relaxation time, the current's spin polarisation is 73%, in favour of the majority spin.", "The remaining notes are on the crystal's structure and ground state.", "The ground state leaves out spin–orbit coupling, which is strong on Rh, and can change or remove the moments, and with them the order and any gap."]}, "run_times": {"this_property": ["r²SCAN single point with band energies, 5 runs (8 atoms, 768 k-points, spin-polarised): from 12 s (bands at 75 k-points) to 21 s (bands at 320 k-points) on 16 vCPUs (AMD EPYC), summing to 82 s.", "BoltzTraP2, band interpolation and Boltzmann transport, 3 runs (8 atoms): from 25 s (16 bands, 432 irreducible k-points) to 35 s (15 bands, 75 irreducible k-points) on 4 vCPUs (AMD EPYC), summing to 93 s.", "Together these used 28 vCPU-minutes."]}}